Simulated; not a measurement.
{"formula": "Ru2WGa", "space_group": "Fm-3m", "property": "relaxed structure and formation energy", "method": {"name": "r²SCAN", "program": "dft", "known_error": "On alloys and other crystals with few anions or none in our tests, it missed measured formation enthalpies by 0.05 eV per atom and volumes by 1.5% on average. Its competing phases and elements may have used any of our builds. Put on one zero, their energies agreed within 0.13 meV per atom in nine of ten, but about one magnetic run in fifty ended in another state."}, "notes": ["A learned potential took the relaxation's first steps, and DFT finished it. No distortion of lower symmetry was looked for, except any that an order of spins or orbitals brings, so the crystal may be unstable against one.", "The values with spin–orbit coupling rest on a further run, with no atom moved and the spins started along c. All the others leave it out.", "The hull is built from a list of measured and predicted phases of these elements, in the same method. Most of those were relaxed by a learned potential and then loosely by DFT, which in a few left the potential's cell as it was.", "In our tests the cohesive energies of 22 transition metals missed by 0.4 eV per atom on average, and a compound carries its elements' errors in proportion.", "The states at the Fermi level are averaged over about 0.1 eV.", "The formation energy is relative to hcp Ru, bcc W and α-Ga.", "Our list of phases has no other structure of this formula, so none was compared."], "caution": "Some of these results are doubtful; see the notes after them.", "values": {"formation_energy_eV_per_atom": -0.153, "energy_above_hull_meV_per_atom": 83, "cohesive_energy_eV_per_atom": 6.0, "band_gap_eV": 0.0, "states_at_fermi_level_per_eV_per_atom": 0.96, "unenhanced_sommerfeld_coefficient_mJ_per_K2_per_mol_of_atoms": 2.25, "density_g_per_cm3": 13.31, "volume_Å3_per_atom": 14.22, "magnetic_order": "ferromagnetic", "kind_of_order_is_decided_in_this_method": false, "net_moment_μB_per_formula_unit": 0.61, "formation_energy_with_spin_orbit_eV_per_atom": -0.15, "band_gap_with_spin_orbit_eV": 0.0, "states_at_fermi_level_with_spin_orbit_per_eV_per_atom": 0.94, "dimensions_of_bonding": 3, "is_polar": false, "nearest_neighbours_Å": {"Ru–Ga": 2.64, "Ru–W": 2.64}, "neighbours": {"Ru": "4 W at 2.64 Å, 4 Ga at 2.64 Å and 6 Ru at 3.05 Å", "W": "8 Ru at 2.64 Å and 6 Ga at 3.05 Å", "Ga": "8 Ru at 2.64 Å and 6 W at 3.05 Å"}, "lowest_mixture_of_other_formulas": [{"formula": "WRu4Ga3", "space_group": "R-3m", "share_of_atoms": 0.667, "formation_energy_eV_per_atom": -0.337, "structure_is_from": "Alexandria"}, {"formula": "WRu3", "space_group": "P6_3/mmc", "share_of_atoms": 0.222, "formation_energy_eV_per_atom": -0.051, "structure_is_from": "the Materials Project"}, {"formula": "W", "share_of_atoms": 0.111}], "energy_above_that_mixture_meV_per_atom": 83}, "structure": {"cell": {"a": 6.104}, "sites": [["Ru", "8c", 0.25, 0.25, 0.25], ["W", "4a", 0, 0, 0], ["Ga", "4b", 0.5, 0.5, 0.5]], "relaxed_in": "r²SCAN", "before_relaxation": {"source": "a calculated one from the Alexandria database", "space_group": "Fm-3m", "cell": {"a": 6.187}, "sites": [["Ru", "8c", 0.25, 0.25, 0.25], ["W", "4a", 0, 0, 0], ["Ga", "4b", 0.5, 0.5, 0.5]]}}, "notes_on_the_results": {"notes": ["The relaxed crystal is itself among the listed phases, one built by analogy with a form of WTc₂Ga.", "The magnetic order is undecided, since the lowest states are too close to rank with confidence. DFT often gives a metal weak moments that the real one lacks, so this one's may not be real."]}, "run_times": {"relaxation_and_ground_state": ["The learned potential PET-MAD, first guess at the structure, which DFT may not use (4 atoms): 9 s on 4 vCPUs (Intel Xeon).", "r²SCAN single point, 8 runs: from 4 s (4 atoms, 8×8×8 k-mesh, light settings) to 22 s (8 atoms, 256 k-points, spin-polarised, light settings) on 4 vCPUs (Intel Xeon), summing to 99 s.", "r²SCAN single point (8 atoms, 2,048 k-points, spin-polarised): 31 s on 16 vCPUs (Intel Xeon).", "r²SCAN relaxation (4 atoms, 9×9×9 k-mesh, spin-polarised, 4 steps): 11 s on 4 vCPUs (Intel Xeon).", "r²SCAN relaxation, 2 runs (spin-polarised): 10 s (4 atoms, 16×16×16 k-mesh, 4 steps) and 15 s (8 atoms, 360 k-points, 7 steps) on 16 vCPUs (Intel Xeon).", "r²SCAN single point with band energies (4 atoms, 16×16×16 k-mesh, bands at 132 k-points, spin-polarised): 21 s on 4 vCPUs (Intel Xeon).", "r²SCAN single point with density of states (4 atoms, 13×13×13 k-mesh, spin-polarised): 14 s on 4 vCPUs (Intel Xeon).", "r²SCAN+SOC single point with density of states (4 atoms, 13×13×13 k-mesh): 17 s on 16 vCPUs (Intel Xeon).", "Together these used 30 vCPU-minutes."]}}